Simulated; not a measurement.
{"series": "The ions of WFₙ(OH), in the gas", "what_changes": "the number of F ligands, n", "about": "These values are gathered from the members' own records, and the series may have further members that aren't given here. A pair of members is compared in the methods that have both. The methods disagree on it if two put it in opposite orders, each by more than any stated margin, and it's otherwise too close to tell if one is within that margin. Signs are counted likewise. A percentage is null where the mean size is within the margin. Agreement between methods doesn't show that they're right.", "quantities": [{"quantity": "the vertical ionisation energy, in eV", "methods_and_checks": ["Single points in PySCF, in a triple-zeta basis with diffuse functions (quadruple zeta for CCSD(T)), on ωB97X-D3(BJ) structures, with a shared spin–orbit shift and, unless the value is vertical, zero-point energy. A member may never have been made. The check that follows covers only the members that are marked as within it. On 24 measured vertical ionisation energies of transition metals' compounds (d⁰ and d¹⁰ halides and oxides, metallocenes and two carbonyls), ωB97M-V is off by a mean of 0.22 eV (2.3%), which passes the limit of 5% that was set beforehand, as do its trends."], "members": [{"member": "W(OH)", "note": "The methods disagree on the spin of W(OH): the sextet is lower in PBE0-D3(BJ) and r²SCAN-D4, by up to 0.45 eV. The relaxed W(OH) is taken as the quartet in every method.", "ωB97M-V": 7.56, "PBE0-D3(BJ)": 7.21, "r²SCAN-D4": 7.08, "B2GP-PLYP-D3(BJ)": 7.4, "CCSD(T)": 7.47}, {"member": "WF(OH)", "note": "The methods disagree on the spin of WF(OH): the singlet is lower in r²SCAN-D4, by up to 0.12 eV. The relaxed WF(OH) is taken as the triplet in every method.", "ωB97M-V": 7.93, "PBE0-D3(BJ)": 7.54, "r²SCAN-D4": 7.3, "B2GP-PLYP-D3(BJ)": 7.72, "CCSD(T)": 7.68}, {"member": "WF2(OH)", "note": "The doublet of WF2(OH) lies too close to its quartet to be sure of its spin.", "ωB97M-V": 8.52, "PBE0-D3(BJ)": 8.56, "r²SCAN-D4": 8.37, "B2GP-PLYP-D3(BJ)": 8.44, "CCSD(T)": 8.49}, {"member": "WF3(OH)", "ωB97M-V": 9.25, "PBE0-D3(BJ)": 9.01, "r²SCAN-D4": 8.78, "B2GP-PLYP-D3(BJ)": 9.06, "CCSD(T)": 9.16}, {"member": "WF4(OH)", "ωB97M-V": 9.39, "PBE0-D3(BJ)": 9.23, "r²SCAN-D4": 8.85, "B2GP-PLYP-D3(BJ)": 9.1, "CCSD(T)": 9.22}, {"member": "WF5(OH)", "ωB97M-V": 13.8, "PBE0-D3(BJ)": 13.56, "r²SCAN-D4": 13.14, "B2GP-PLYP-D3(BJ)": 13.83, "CCSD(T)": 13.88}], "agreement": {"margin": 0.05, "all methods": {"on_each_member's_sign": {"agree": 6, "disagree": 0}, "on_each_pair's_order": {"agree": 14, "disagree": 0, "too_close_to_tell": 1}}, "PBE0-D3(BJ) against ωB97M-V": {"on_each_member's_sign": {"agree": 6, "disagree": 0}, "on_each_pair's_order": {"agree": 15, "disagree": 0}, "mean_difference": -0.223, "mean_absolute_difference_as_percent_of_the_mean_size": 2.5, "mean_absolute_difference_in_changes_between_members_as_percent_of_their_mean_size": 7.5}, "r²SCAN-D4 against ωB97M-V": {"on_each_member's_sign": {"agree": 6, "disagree": 0}, "on_each_pair's_order": {"agree": 15, "disagree": 0}, "mean_difference": -0.488, "mean_absolute_difference_as_percent_of_the_mean_size": 5.2, "mean_absolute_difference_in_changes_between_members_as_percent_of_their_mean_size": 8.5}, "B2GP-PLYP-D3(BJ) against ωB97M-V": {"on_each_member's_sign": {"agree": 6, "disagree": 0}, "on_each_pair's_order": {"agree": 14, "disagree": 0, "too_close_to_tell": 1}, "mean_difference": -0.15, "mean_absolute_difference_as_percent_of_the_mean_size": 1.7, "mean_absolute_difference_in_changes_between_members_as_percent_of_their_mean_size": 5.6}, "CCSD(T) against ωB97M-V": {"on_each_member's_sign": {"agree": 6, "disagree": 0}, "on_each_pair's_order": {"agree": 15, "disagree": 0}, "mean_difference": -0.0917, "mean_absolute_difference_as_percent_of_the_mean_size": 1.3, "mean_absolute_difference_in_changes_between_members_as_percent_of_their_mean_size": 5.7}}}, {"quantity": "the adiabatic ionisation energy, in eV", "methods_and_checks": ["Single points in PySCF, in a triple-zeta basis with diffuse functions (quadruple zeta for CCSD(T)), on ωB97X-D3(BJ) structures, with a shared spin–orbit shift and, unless the value is vertical, zero-point energy. A member may never have been made. Each ion has the lowest form that any start reached. Other isomers weren't searched for, and may lie lower. The check that follows covers only the members that are marked as within it. On 23 measured adiabatic ionisation energies of transition metals' compounds (small oxides, carbonyls, Cp compounds and three monofluorides), ωB97M-V is off by a mean of 0.22 eV (2.9%), which passes the limit of 5% that was set beforehand, as do its trends."], "members": [{"member": "W(OH)", "note": "The methods disagree on the spin of W(OH): the sextet is lower in PBE0-D3(BJ) and r²SCAN-D4, by up to 0.45 eV. The relaxed W(OH) is taken as the quartet in every method.", "ωB97M-V": 7.5, "PBE0-D3(BJ)": 7.15, "r²SCAN-D4": 7.03, "B2GP-PLYP-D3(BJ)": 7.35, "CCSD(T)": 7.43}, {"member": "WF(OH)", "note": "The methods disagree on the spin of WF(OH): the singlet is lower in r²SCAN-D4, by up to 0.12 eV. The relaxed WF(OH) is taken as the triplet in every method.", "ωB97M-V": 7.87, "PBE0-D3(BJ)": 7.47, "r²SCAN-D4": 7.24, "B2GP-PLYP-D3(BJ)": 7.67, "CCSD(T)": 7.65}, {"member": "WF2(OH)", "note": "The methods disagree on the spin of WF2(OH)⁺: the triplet is lower in PBE0-D3(BJ), by up to 0.03 eV. The relaxed WF2(OH)⁺ is taken as the singlet in every method. The doublet of WF2(OH) lies too close to its quartet to be sure of its spin. Its own record has more doubts.", "ωB97M-V": 7.57, "PBE0-D3(BJ)": 7.74, "r²SCAN-D4": 7.54, "B2GP-PLYP-D3(BJ)": 7.62, "CCSD(T)": 7.71}, {"member": "WF3(OH)", "ωB97M-V": 8.36, "PBE0-D3(BJ)": 8.11, "r²SCAN-D4": 8.01, "B2GP-PLYP-D3(BJ)": 8.26, "CCSD(T)": 8.4}, {"member": "WF4(OH)", "ωB97M-V": 8.6, "PBE0-D3(BJ)": 8.45, "r²SCAN-D4": 8.21, "B2GP-PLYP-D3(BJ)": 8.44, "CCSD(T)": 8.59}, {"member": "WF5(OH)", "ωB97M-V": 11.91, "PBE0-D3(BJ)": 11.83, "r²SCAN-D4": 11.77, "B2GP-PLYP-D3(BJ)": 11.94, "CCSD(T)": 11.99}], "agreement": {"margin": 0.05, "all methods": {"on_each_member's_sign": {"agree": 6, "disagree": 0}, "on_each_pair's_order": {"agree": 14, "disagree": 1}}, "PBE0-D3(BJ) against ωB97M-V": {"on_each_member's_sign": {"agree": 6, "disagree": 0}, "on_each_pair's_order": {"agree": 14, "disagree": 1}, "mean_difference": -0.177, "mean_absolute_difference_as_percent_of_the_mean_size": 2.7, "mean_absolute_difference_in_changes_between_members_as_percent_of_their_mean_size": 14.7}, "r²SCAN-D4 against ωB97M-V": {"on_each_member's_sign": {"agree": 6, "disagree": 0}, "on_each_pair's_order": {"agree": 14, "disagree": 1}, "mean_difference": -0.335, "mean_absolute_difference_as_percent_of_the_mean_size": 3.9, "mean_absolute_difference_in_changes_between_members_as_percent_of_their_mean_size": 15.7}, "B2GP-PLYP-D3(BJ) against ωB97M-V": {"on_each_member's_sign": {"agree": 6, "disagree": 0}, "on_each_pair's_order": {"agree": 14, "disagree": 0, "too_close_to_tell": 1}, "mean_difference": -0.0883, "mean_absolute_difference_as_percent_of_the_mean_size": 1.3, "mean_absolute_difference_in_changes_between_members_as_percent_of_their_mean_size": 7.3}, "CCSD(T) against ωB97M-V": {"on_each_member's_sign": {"agree": 6, "disagree": 0}, "on_each_pair's_order": {"agree": 14, "disagree": 1}, "mean_difference": -0.00667, "mean_absolute_difference_as_percent_of_the_mean_size": 1.1, "mean_absolute_difference_in_changes_between_members_as_percent_of_their_mean_size": 9.0}}}, {"quantity": "the adiabatic electron affinity, in eV", "methods_and_checks": ["Single points in PySCF, in a triple-zeta basis with diffuse functions (quadruple zeta for CCSD(T)), on ωB97X-D3(BJ) structures, with a shared spin–orbit shift and, unless the value is vertical, zero-point energy. A member may never have been made. Each ion has the lowest form that any start reached. Other isomers weren't searched for, and may lie lower. The check that follows covers only the members that are marked as within it. On 36 measured adiabatic electron affinities of transition metals' compounds (mostly oxides and carbonyls, with only two halides), ωB97M-V is off by a mean of 0.20 eV (9.8%), which passes the limit of 12% that was set beforehand, as do its trends."], "members": [{"member": "W(OH)", "note": "The methods disagree on the spin of W(OH): the sextet is lower in PBE0-D3(BJ) and r²SCAN-D4, by up to 0.45 eV. The relaxed W(OH) is taken as the quartet in every method. In PBE0-D3(BJ) and r²SCAN-D4 the adiabatic affinity is above the vertical detachment energy, by up to 0.41 eV in electronic energy, which a method's own lowest structures and states couldn't give. These are single points on ωB97X-D3(BJ)'s, so at least one of the two values is poor there.", "ωB97M-V": 0.83, "PBE0-D3(BJ)": 0.93, "r²SCAN-D4": 1.01, "B2GP-PLYP-D3(BJ)": 0.79, "CCSD(T)": 0.91}, {"member": "WF(OH)", "note": "The methods disagree on the spin of WF(OH): the singlet is lower in r²SCAN-D4, by up to 0.12 eV. The relaxed WF(OH) is taken as the triplet in every method.", "ωB97M-V": 0.7, "PBE0-D3(BJ)": 0.82, "r²SCAN-D4": 0.84, "B2GP-PLYP-D3(BJ)": 0.7, "CCSD(T)": 0.84}, {"member": "WF2(OH)", "note": "The doublet of WF2(OH) lies too close to its quartet to be sure of its spin.", "ωB97M-V": 1.09, "PBE0-D3(BJ)": 0.96, "r²SCAN-D4": 0.99, "B2GP-PLYP-D3(BJ)": 1.1, "CCSD(T)": 1.18}, {"member": "WF3(OH)", "ωB97M-V": 1.55, "PBE0-D3(BJ)": 1.47, "r²SCAN-D4": 1.38, "B2GP-PLYP-D3(BJ)": 1.5, "CCSD(T)": 1.59}, {"member": "WF4(OH)", "note": "The methods disagree on the spin of WF4(OH)⁻: the singlet is lower in r²SCAN-D4, by up to 0.03 eV. The relaxed WF4(OH)⁻ is taken as the triplet in every method.", "ωB97M-V": 1.94, "PBE0-D3(BJ)": 1.77, "r²SCAN-D4": 1.55, "B2GP-PLYP-D3(BJ)": 1.83, "CCSD(T)": 1.95}, {"member": "WF5(OH)", "ωB97M-V": 2.83, "PBE0-D3(BJ)": 2.6, "r²SCAN-D4": 2.31, "B2GP-PLYP-D3(BJ)": 2.64, "CCSD(T)": 2.81}], "agreement": {"margin": 0.05, "all methods": {"on_each_member's_sign": {"agree": 6, "disagree": 0}, "on_each_pair's_order": {"agree": 14, "disagree": 0, "too_close_to_tell": 1}}, "PBE0-D3(BJ) against ωB97M-V": {"on_each_member's_sign": {"agree": 6, "disagree": 0}, "on_each_pair's_order": {"agree": 14, "disagree": 0, "too_close_to_tell": 1}, "mean_difference": -0.065, "mean_absolute_difference_as_percent_of_the_mean_size": 9.3, "mean_absolute_difference_in_changes_between_members_as_percent_of_their_mean_size": 18.1}, "r²SCAN-D4 against ωB97M-V": {"on_each_member's_sign": {"agree": 6, "disagree": 0}, "on_each_pair's_order": {"agree": 14, "disagree": 0, "too_close_to_tell": 1}, "mean_difference": -0.143, "mean_absolute_difference_as_percent_of_the_mean_size": 16.8, "mean_absolute_difference_in_changes_between_members_as_percent_of_their_mean_size": 35.7}, "B2GP-PLYP-D3(BJ) against ωB97M-V": {"on_each_member's_sign": {"agree": 6, "disagree": 0}, "on_each_pair's_order": {"agree": 15, "disagree": 0}, "mean_difference": -0.0633, "mean_absolute_difference_as_percent_of_the_mean_size": 4.5, "mean_absolute_difference_in_changes_between_members_as_percent_of_their_mean_size": 9.3}, "CCSD(T) against ωB97M-V": {"on_each_member's_sign": {"agree": 6, "disagree": 0}, "on_each_pair's_order": {"agree": 15, "disagree": 0}, "mean_difference": 0.0567, "mean_absolute_difference_as_percent_of_the_mean_size": 4.3, "mean_absolute_difference_in_changes_between_members_as_percent_of_their_mean_size": 7.5}}}, {"quantity": "the peak of the total cross section for ionisation by electrons, in Å²", "methods_and_checks": ["The binary-encounter-Bethe (BEB) model, on PySCF's Hartree–Fock orbitals with its threshold moved to DFT's ionisation energy, or on G₀W₀'s levels from ωB97X-D3(BJ). Both have core potentials beyond Ne. On 1 measured peak cross section of a transition metal's compound, BEB on Hartree–Fock's levels is off by 0.30 Å² (2.0%), but that is too few to judge."], "members": [{"member": "W(OH)", "note": "The methods disagree on the spin of W(OH): the sextet is lower in PBE0-D3(BJ) and r²SCAN-D4, by up to 0.45 eV. The relaxed W(OH) is taken as the quartet in every method.", "BEB on Hartree–Fock's levels": 7.36, "BEB on G₀W₀'s levels": 9.19}, {"member": "WF(OH)", "note": "The methods disagree on the spin of WF(OH): the singlet is lower in r²SCAN-D4, by up to 0.12 eV. The relaxed WF(OH) is taken as the triplet in every method.", "BEB on Hartree–Fock's levels": 7.53, "BEB on G₀W₀'s levels": 9.18}, {"member": "WF2(OH)", "note": "The doublet of WF2(OH) lies too close to its quartet to be sure of its spin.", "BEB on Hartree–Fock's levels": 7.98, "BEB on G₀W₀'s levels": 9.65}, {"member": "WF3(OH)", "BEB on Hartree–Fock's levels": 8.45, "BEB on G₀W₀'s levels": 10.2}, {"member": "WF4(OH)", "BEB on Hartree–Fock's levels": 8.76, "BEB on G₀W₀'s levels": 10.9}, {"member": "WF5(OH)", "BEB on Hartree–Fock's levels": 9.32, "BEB on G₀W₀'s levels": 11.7}], "agreement": {"BEB on G₀W₀'s levels against BEB on Hartree–Fock's levels": {"on_each_member's_sign": {"agree": 6, "disagree": 0}, "on_each_pair's_order": {"agree": 14, "disagree": 1}, "mean_difference": 1.9, "mean_absolute_difference_as_percent_of_the_mean_size": 23.1, "mean_absolute_difference_in_changes_between_members_as_percent_of_their_mean_size": 36.8}}}, {"quantity": "the mean static electronic polarisability, in Å³", "methods_and_checks": ["ωB97M-V without its VV10 term, in PySCF, with all electrons in x2c-TZVPPall and diffuse functions. The polarisability is the electronic part alone, from the dipole in small static fields. The check that follows covers only the members that are marked as within it. On 16 measured polarisabilities (of hydrides, halides, three metallocenes and OsO4), ωB97M-V is off by a mean of 0.31 Å³ (3.6%), which passes the limit of 6% that was set beforehand, as do its trends."], "members": [{"member": "W(OH)", "note": "The methods disagree on the spin of W(OH): the sextet is lower in PBE0-D3(BJ) and r²SCAN-D4, by up to 0.45 eV. The relaxed W(OH) is taken as the quartet in every method.", "ωB97M-V": 11.0}, {"member": "WF(OH)", "note": "The methods disagree on the spin of WF(OH): the singlet is lower in r²SCAN-D4, by up to 0.12 eV. The relaxed WF(OH) is taken as the triplet in every method.", "ωB97M-V": 8.39}, {"member": "WF2(OH)", "note": "The doublet of WF2(OH) lies too close to its quartet to be sure of its spin.", "ωB97M-V": 6.68}, {"member": "WF3(OH)", "ωB97M-V": 7.14}, {"member": "WF4(OH)", "ωB97M-V": 6.86}, {"member": "WF5(OH)", "ωB97M-V": 7.59}]}]}